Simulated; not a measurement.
{"formula": "Sr3Mn2NbO9", "space_group": "P-3m1", "property": "magnetic ground state among collinear orders", "method": {"name": "r²SCAN+U (U = 1.7 eV on Mn)", "program": "dft", "known_error": "On oxides and halides with a U in our tests, it told rightly whether a magnet has a net moment or is an antiferromagnet in 158 of 184, missed measured ordered moments by 0.3 μB on average, and gave an order to 10 of 11 that really have none. Its competing phases and elements may have used one too. Put on one zero, their energies agreed within 0.13 meV per atom in nine of ten, but about one magnetic run in fifty ended in another state."}, "notes": ["The moments are spins alone, and a site's is that within a sphere whose radius is about 0.4 of its atom's shortest bond.", "A label such as O1 counts that element's sites, in the structure's order.", "In our tests on oxides, the gap in r²SCAN with a U missed measured ones by 0.5 eV on average, and was about as often too wide as too narrow."], "caution": "Some of these results are doubtful; see the notes after them.", "values": {"magnetic_order": "antiferromagnetic", "kind_of_order_is_decided_in_this_method": true, "net_moment_μB_per_formula_unit": 0.0, "site_moments_μB": {"Mn": [2.98, -2.98], "O1": [0.07, -0.07, 0.0]}, "list_of_orders": [{"order": "parallel spins", "energy_meV_per_magnetic_atom": 0}, {"order": "spins opposed in none of the Mn–Mn pairs at 3.86 Å, all at 5.61 Å and none at 6.74 Å", "energy_meV_per_magnetic_atom": 33}, {"order": "spins opposed in 1/3 of the Mn–Mn pairs at 3.86 Å, 2/3 at 5.61 Å and all at 6.74 Å", "energy_meV_per_magnetic_atom": 38}, {"order": "spins opposed in 1/3 of the Mn–Mn pairs at 3.86 Å, 1/3 at 5.61 Å and 2/3 at 6.74 Å", "energy_meV_per_magnetic_atom": 40}, {"order": "the ground state's order (spins opposed in 2/3 of the Mn–Mn pairs at 3.86 Å, 2/3 at 5.61 Å and none at 6.74 Å)", "energy_meV_per_magnetic_atom": 73}, {"order": "spins opposed in all of the Mn–Mn pairs at 3.86 Å, none at 5.61 Å and all at 6.74 Å", "energy_meV_per_magnetic_atom": 270}]}, "structure": {"cell": {"a": 5.526, "c": 6.791}, "sites": [["Sr", "1a", 0, 0, 0], ["Sr", "2d", "1/3", "2/3", 0.3204], ["Mn", "2d", "1/3", "2/3", 0.8411], ["Nb", "1b", 0, 0, 0.5], ["O", "3e", 0.5, 0, 0], ["O", "6i", 0.1678, 0.8322, 0.6684]], "relaxed_in": "r²SCAN+U (U = 1.7 eV on Mn)", "starting_structure": "a calculated one from the Alexandria database"}, "ground_state": {"method": "r²SCAN+U", "program": "dft", "energy_above_hull_meV_per_atom": 0}, "notes_on_the_results": {"notes": ["By their coarse meshes of k-points, the list's energies can be several meV off.", "Spins are opposed in 2/3 of the Mn–Mn pairs at 3.85 Å and in 2/3 at 5.53 Å. The spins form alternating (102) layers, 2.8 Å apart. The pairs that O bridges at over 140° are Mn–O–Mn at 3.85 Å (180°), 2/3 opposed.", "This is the lowest state found from nine collinear starts. The list's distances and energies, per Mn, are from rougher runs with fewer k-points, on the structure relaxed from parallel spins. With the two compared states relaxed and with the full k-points, this state lies 18.1 meV per Mn below parallel spins. The list leaves out further states, from +65 up. In the list, the states at 0, +33, +38, +40 and +270 are metals.", "In its magnetic order, a distortion strains the crystal by up to 2.5% and shifts atoms by up to 0.06 Å, which is averaged out in the structure that is given. Before that averaging, Mn has 6 O at 1.90 to 2.08 Å."]}}